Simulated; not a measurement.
{"formula": "LaHPo", "space_group": "P-6m2", "property": "point defect", "of": {"defect": "interstitial H"}, "method": {"name": "HSE06 supercell at one k-point, with the atoms held where r²SCAN left them after a search in PBEsol, and corrected for its size", "program": "VASP 6.6.1, with our DFT code for the band gap and the permittivities, and pydefect 0.10.1 for the correction", "known_error": "Hydrogen's levels were 0.09 eV from measured ones on average in eight semiconductors."}, "notes": ["Charges from +1 to −1 were calculated, in a supercell of 48 atoms whose images lie 11.4 Å apart. There, at one mean-value k-point, away from Γ, VASP relaxed twelve defect structures with PBEsol, and then, with r²SCAN, the best at each charge that the defect held. A relaxation stops, often at its first step in the second functional, once it is predicted to gain under 4 meV more in the first or 8 meV in the second, and that gain is counted. One that runs out of steps may have up to 50 meV left. The size correction (after Kumagai and Oba) uses a static permittivity of 14.4 to 16.9 by axis.", "Only its likeliest places were calculated, so a lower one may have been missed. Only the nearest neighbours are listed, so longer bonds may be left out.", "The remaining notes are on the crystal's structure and ground state.", "Nearly all the compounds of Po from which the hull is built are copies of like elements' compounds, so a missing competing phase is likelier than usual.", "Without spin–orbit coupling, the gap in r²SCAN of a compound of Pb, Bi or Po can be far wider than the real one, as it is in PbTe and Bi₂Te₃.", "With spin–orbit coupling a gap in r²SCAN is usually too narrow, so it needn't be nearer the real one than the gap without."], "caution": "Some of these results are doubtful; see the notes after them.", "structure": {"cell": {"a": 4.294, "c": 4.568}, "sites": [["La", "1a", 0, 0, 0], ["H", "1c", "1/3", "2/3", 0], ["Po", "1f", "2/3", "1/3", 0.5]], "relaxed_in": "r²SCAN", "starting_structure": "a guess, made by putting other elements into another crystal's structure, with its cell estimated from like compounds, by learned potentials and a fit to DFT's volumes"}, "values": {"host_band_gap_eV": 2.23, "stable_charges": [1, -1], "transition_levels": [{"charges": "+1/-1", "above_valence_band_eV": 1.63, "below_conduction_band_eV": 0.6}]}, "ground_state": {"method": "r²SCAN", "program": "our DFT code", "energy_above_hull_meV_per_atom": 0, "magnetic_order": "none"}, "notes_on_the_results": {"notes": ["VASP then ran HSE06 on three of the defect's structures and on the perfect cell, with the atoms held. Those are the states that were stable in r²SCAN or might become so, and the hybrid hasn't tested any other charge. The valence-band top is the perfect cell's highest level, moved by r²SCAN's step from its k-point to the true top, and the gap of 2.2 eV is HSE06's by our DFT code. These values leave out spin–orbit coupling, which narrows the ground state's gap by 0.59 eV.", "As the Fermi level rises through the gap, the defect's charge goes from +1 to −1. (+1/−1) lies 1.63 eV above the valence-band top and 0.60 eV below the conduction-band bottom. It takes more than one electron at once (negative U), and there the charge 0 lies 0.58 eV higher by a hydrogen-like estimate.", "Counting from the valence-band top, the study from r²SCAN's energies, in the same gap, has (+1/−1) at 1.61 eV.", "At a charge of −1, it has 3 La at 2.31 Å, 3 H at 2.49 Å and 2 Po at 2.55 Å. At a charge of +1, it has 1 H at 0.83 Å.", "Much of the conduction-band bottom lies on La, whose 4f levels r²SCAN misplaces, so the defect's levels are less sure than usual."]}, "run_times": {"this_property": ["Our DFT code, r²SCAN single point (3 atoms, 135 k-points): 2 s on 4 vCPUs (Intel Xeon).", "Our DFT code, HSE06 single point with band energies (3 atoms, 135 k-points, bands at 4 k-points): 14 s on 16 vCPUs (AMD EPYC).", "Our DFT code, r²SCAN single point with band energies (3 atoms, 7×7×7 k-mesh, bands at 4 k-points): 3 s on 4 vCPUs (AMD EPYC).", "Our DFT code, r²SCAN DFPT Γ-point phonons, permittivity and Born charges with their ground state (3 atoms, 294 k-points, 384-point k-mesh for the field's response in a reduced basis, 1,440-point k-mesh for the sum of the electric susceptibility): 73 s on 4 vCPUs (AMD EPYC).", "pydefect, finite-size charge corrections, 14 runs: 2 to 3 s each on 4 vCPUs (AMD EPYC), summing to 35 s.", "Its runs, timed or not, include those on the perfect crystal, and the semilocal search for the defect's structures."]}}